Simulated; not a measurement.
{"formula": "Ti4Mn2Ge5", "space_group": "Ibam", "property": "magnetic ground state among collinear orders", "method": {"name": "r²SCAN", "program": "dft", "known_error": "On metals of V to Ni other than oxides and halides in our tests, it told rightly whether a magnet has a net moment or is an antiferromagnet in 82 of 96, made strong magnets' net moments 14% too large on average, and gave moments to 13 of 22 that have no magnetic order. Its competing phases and elements may have used any of our builds. Put on one zero, their energies agreed within 0.13 meV per atom in nine of ten, but about one magnetic run in fifty ended in another state."}, "notes": ["The moments are spins alone, and a site's is that within a sphere whose radius is about 0.4 of its atom's shortest bond.", "A label such as Ti1 counts that element's sites, in the structure's order.", "Plain r²SCAN's moments in the antiferromagnetic metals that we tested were about right where the measured ones are large, but 1 to 2 μB too high where those are about 2 μB or less. Plain r²SCAN also gives moments, small or large, to many metals that have no magnetic order."], "caution": "Some of these results are doubtful; see the notes after them.", "values": {"magnetic_order": "antiferromagnetic", "kind_of_order_is_decided_in_this_method": true, "net_moment_μB_per_formula_unit": 0.0, "site_moments_μB": {"Ti1": [0.18, -0.18], "Ti2": [0.04, -0.04], "Mn": [2.97, -2.97], "Ge2": [0.05, -0.05]}, "list_of_orders": [{"order": "the ground state's order (spins opposed in none of the Mn–Mn pairs at 2.55 Å, all at 4.35 Å and none at 6.37 Å)", "energy_meV_per_magnetic_atom": -51}, {"order": "spins opposed in none of the Mn–Mn pairs at 2.55 Å, all at 4.35 Å and all at 6.37 Å", "energy_meV_per_magnetic_atom": -32}, {"order": "spins opposed in none of the Mn–Mn pairs at 2.55 Å, half at 4.35 Å and none at 6.37 Å", "energy_meV_per_magnetic_atom": -26}, {"order": "spins opposed in none of the Mn–Mn pairs at 2.55 Å, none at 4.35 Å and all at 6.37 Å", "energy_meV_per_magnetic_atom": -23}, {"order": "parallel spins", "energy_meV_per_magnetic_atom": 0}, {"order": "spins opposed in all of the Mn–Mn pairs at 2.55 Å, all at 4.35 Å and none at 6.37 Å", "energy_meV_per_magnetic_atom": 94}]}, "structure": {"cell": {"a": 7.912, "b": 16.465, "c": 5.104}, "sites": [["Ti", "8j", 0.1083, 0.141, 0], ["Ti", "8j", 0.2392, 0.4382, 0], ["Mn", "8g", 0, 0.3041, 0.25], ["Ge", "4a", 0, 0, 0.25], ["Ge", "8j", 0.0928, 0.5739, 0], ["Ge", "8j", 0.2009, 0.7881, 0]], "relaxed_in": "r²SCAN", "starting_structure": "a calculated one from the Alexandria database"}, "ground_state": {"method": "r²SCAN", "program": "dft", "energy_above_hull_meV_per_atom": 16}, "notes_on_the_results": {"notes": ["By their coarse meshes of k-points, the list's energies can be several meV off.", "Spins are parallel out to 2.55 Å, and opposed in all of the Mn–Mn pairs at 4.34 Å and in all at 5.03 Å. The spins form alternating (100) layers, 4.0 Å apart.", "This is the lowest state found from 18 collinear starts. The list's distances and energies, per Mn, are from rougher runs with fewer k-points, on the structure relaxed from parallel spins. With the two compared states relaxed and with the full k-points, this state lies 60 meV per Mn below parallel spins. The list leaves out further states, from −21 up."]}}